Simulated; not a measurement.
{"formula": "WO3", "space_group": "P2_1/c", "property": "point defect", "of": {"defect": "C on W's site"}, "method": {"name": "HSE06 supercell at one k-point, with the atoms relaxed from where r²SCAN left them after a search in PBEsol, and corrected for its size, with r²SCAN's changes of energy in a larger supercell of 160 atoms", "program": "VASP 6.6.1, with our DFT code for the band gap and the permittivities, and pydefect 0.10.1 for the correction", "known_error": "This sort of defect wasn't checked systematically, but donors' levels deeper than 0.1 eV were 0.3 eV from measured ones on average, and anion vacancies' 0.5 eV; those tests had no larger supercell and no relaxation in the hybrid. This method failed a later check on impurities of many sorts, though it would have passed without the cases in Ge. It missed 11 of 52 measured levels, and we allowed at most a fifth. With each missed one put at a band edge, it was off by 17% of the gap on average, and a guess of mid-gap by 24%. That leaves out 54 more, which it hadn't settled or hadn't been run for. Of the 33 in hosts other than Ge it missed 2, and was off by 9%, against that guess's 24%."}, "notes": ["Charges from +2 to −2 were calculated, in a supercell of 64 atoms whose images lie 10.4 Å apart. There, at one mean-value k-point, away from Γ, VASP relaxed 58 defect structures with PBEsol, and then, with r²SCAN, the best at each charge that the defect held. A relaxation stops, often at its first step in the second functional, once it is predicted to gain under 4 meV more in the first or 8 meV in the second, and that gain is counted. One that runs out of steps may have up to 50 meV left. The size correction (after Kumagai and Oba) uses a static permittivity of 10 to 60 by axis.", "Each charge's spin was chosen at a k-point that splits degenerate levels, and in PBEsol unless another came close there, so a higher one may be the true one. Only the nearest neighbours are listed, so longer bonds may be left out.", "In such a compound of W, HSE06's gap may be too wide as well as too narrow, and the levels' depths err with it.", "The remaining notes are on the crystal's structure and ground state.", "The gap in r²SCAN is typically 20 to 30% too narrow, by our tests."], "values": {"host_band_gap_eV": 3.08, "stable_charges": [2, -2], "transition_levels": [{"charges": "+2/-2", "above_valence_band_eV": 1.81, "below_conduction_band_eV": 1.27}]}, "structure": {"cell": {"a": 5.285, "b": 5.193, "c": 7.742, "beta": 91.37}, "sites": [["W", "4e", 0.2458, 0.2351, 0.2139], ["O", "4e", 0.0395, 0.5372, 0.2827], ["O", "4e", 0.2482, 0.1849, 0.4941], ["O", "4e", 0.4687, 0.5315, 0.7173]], "relaxed_in": "r²SCAN", "starting_structure": "a calculated one from the Materials Project"}, "ground_state": {"method": "r²SCAN", "program": "our DFT code", "energy_above_hull_meV_per_atom": 0, "magnetic_order": "none"}, "notes_on_the_results": {"notes": ["VASP then relaxed the perfect cell and five of the defect's structures in HSE06, on the same lattice. The perfect cell's atoms moved by up to 0.05 Å, which gained 0.16 eV, and the defect's structures were given the same moves beforehand. The valence-band top is the perfect cell's highest level, moved by r²SCAN's step from its k-point to the true top. The gap of 3.08 eV is HSE06's by our DFT code on r²SCAN's structure, less the 0.01 eV by which relaxing narrowed it at the cell's k-point. These values leave out spin–orbit coupling, which narrows the ground state's gap by 0.02 eV.", "With r²SCAN, VASP also relaxed the states that are stable or nearly so in a larger supercell, of 160 atoms whose images lie 13.9 Å apart, and corrected them likewise. That changed their energies by +0.08 eV at +2, +0.01 eV at +1, +0.08 eV at 0, +0.01 eV at −1 and −0.05 eV at −2. HSE06 wasn't run in that cell, and its energies at those charges are given the same changes.", "As the Fermi level rises through the gap, the defect's charge goes from +2 to −2. (+2/−2) lies 1.81 eV above the valence-band top and 1.27 eV below the conduction-band bottom. It takes more than one electron at once (negative U), and there the charge +1 lies 0.93 eV higher, 0 lies 0.94 eV higher and −1 lies 0.68 eV higher.", "Counting from the valence-band top, the study from r²SCAN's energies, in HSE06's gap of 3.09 eV on r²SCAN's structure, has (+2/−2) at 1.74 eV.", "At a charge of −2, it has 3 O at 1.29 Å, where W had 5 O at 1.74 to 1.99 Å (of which 2 O are now 2.95 to 2.99 Å away), and lies 1.1 Å off the site. At a charge of +2, with two unpaired electrons and 97% of the atoms' spin on two O, it has 3 O at 1.25 to 1.30 Å, where W had 5 O at 1.74 to 1.99 Å (of which 3 O are now 2.82 to 3.02 Å away), and lies 1.5 Å off the site, and one O atom has moved 1.4 Å off its site, and two O have formed a bond of 1.21 Å.", "The defect's own relaxation in HSE06 gained 0.09 eV at +2, 0.15 eV at +1, 0.07 eV at 0, 0.11 eV at −1 and 0.03 eV at −2.", "The functionals r²SCAN, HSE06 and DD-RSH-CAM agree that this defect can turn positive (a donor level) or negative (an acceptor level), and that it is stable at a charge of +2 and −2. A level counts here however deep it is, and needn't dope the crystal. The one level that can be compared is (+2/−2): r²SCAN, HSE06 and DD-RSH-CAM put it 56%, 59% and 64% of the way up their gaps, and differ by 8% of the gap. These results aren't independent: each hybrid starts from r²SCAN's structures and spins and tries no other charge, and r²SCAN takes HSE06's band edges."]}, "run_times": {"this_property": ["Our DFT code, r²SCAN single point (16 atoms, 48 k-points): 5 s on 4 vCPUs (AMD EPYC).", "Our DFT code, HSE06 single point with band energies (16 atoms, 48 k-points, bands at 4 k-points): 72 s on 16 vCPUs (Intel Xeon).", "Our DFT code, r²SCAN single point with band energies (16 atoms, 96 k-points, bands at 4 k-points): 7 s on 4 vCPUs (AMD EPYC).", "Our DFT code, r²SCAN DFPT Γ-point phonons, permittivity and Born charges with their ground state (16 atoms, 72 k-points, further k-points of its own for the field's response): 84 s on 16 vCPUs (Intel Xeon).", "pydefect, finite-size charge corrections, 47 runs: 1 to 4 s each on 4 vCPUs (AMD EPYC), summing to 1.7 min.", "Its runs, timed or not, include those on the perfect crystal, and the semilocal search for the defect's structures."]}}